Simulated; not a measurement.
{"formula": "LaNbO4", "space_group": "P2/c", "property": "Seebeck coefficient against doping and temperature", "of": {"carriers": "holes"}, "method": {"name": "Boltzmann equation at a constant relaxation time, on HSE06's bands with spin–orbit coupling, as our own script fitted them to its levels and r²SCAN's", "program": "The DFT code and BoltzTraP2 26.3.1", "known_error": "In our only tests with gaps over 1 eV in r²SCAN, on three oxides and TiCoSb, whose gaps reach 2.2 eV, it fell short of all 14 measured coefficients, typically by a third."}, "notes": ["BoltzTraP2 interpolated the bands from 225 k-points that symmetry leaves distinct, and misses further points near the edges by about 1 meV.", "Each mass is that of one parabolic band with as many holes and the same conductivity or Seebeck coefficient.", "The values without an axis are for grains of all orientations side by side. In so low a symmetry the axes are the conductivity's principal ones, which are found anew at each doping and temperature.", "While one sign of carrier conducts, the coefficient depends on how the relaxation time changes with energy, and not on its length. The second set of values has scattering in proportion to the density of states, which in doped crystals missed measurements by more, nearly always falling short, and sometimes had the wrong sign.", "Doping only moves the Fermi level in the static crystal's bands, which is crude at 10²¹ per cm³. Phonon drag and polarons are left out, and whether the crystal can be so doped or so heated isn't calculated.", "The remaining notes are on the crystal's structure and ground state.", "In a wide-gap oxide of Ti, V, Nb, Ta, Mo or W, the gap in r²SCAN is typically 0 to 15% below the measured edge of absorption, by our tests."], "caution": "Some of these results are doubtful; see the notes after them.", "structure": {"cell": {"a": 5.299, "b": 5.711, "c": 5.496, "beta": 95.76}, "sites": [["La", "2e", 0, 0.2396, 0.25], ["Nb", "2f", 0.5, 0.69, 0.25], ["O", "4g", 0.2627, 0.0981, 0.6105], ["O", "4g", 0.275, 0.4393, 0.9834]], "relaxed_in": "r²SCAN", "starting_structure": "a calculated one from the Alexandria database"}, "values": {"net_doping_per_cm3": [1e+18, 1e+19, 1e+20, 1e+21], "seebeck_coefficient_microvolt_per_K": {"300 K": [604, 407, 223, 100], "600 K": [729, 532, 337, 164], "900 K": [792, 594, 397, 209]}, "seebeck_coefficient_with_scattering_by_density_of_states_microvolt_per_K": {"300 K": [526, 330, 146, 24], "600 K": [631, 433, 239, 73], "900 K": [700, 502, 305, 122]}, "seebeck_coefficient_by_axis_microvolt_per_K": {"best conducting": {"300 K": [607, 410, 226, 101], "600 K": [732, 534, 339, 165], "900 K": [793, 594, 397, 208]}, "second": {"300 K": [604, 407, 222, 100], "600 K": [728, 530, 336, 162], "900 K": [790, 592, 395, 206]}, "third": {"300 K": [597, 400, 216, 99], "600 K": [725, 528, 334, 164], "900 K": [794, 596, 399, 214]}}, "conductivity_over_relaxation_time_1e18_per_ohm_m_s": {"300 K": [0.013, 0.13, 1.3, 12], "600 K": [0.011, 0.11, 1.1, 9.2], "900 K": [0.0081, 0.081, 0.8, 7.2]}, "conductivity_over_relaxation_time_by_axis_1e18_per_ohm_m_s": {"best conducting": {"300 K": [0.019, 0.19, 1.9, 17], "600 K": [0.016, 0.16, 1.5, 14], "900 K": [0.012, 0.12, 1.2, 11]}, "second": {"300 K": [0.011, 0.11, 1.1, 9.4], "600 K": [0.0087, 0.087, 0.86, 7.4], "900 K": [0.0065, 0.065, 0.64, 5.8]}, "third": {"300 K": [0.01, 0.1, 0.98, 8.3], "600 K": [0.0078, 0.078, 0.77, 6.6], "900 K": [0.0059, 0.059, 0.58, 5.2]}}, "fermi_level_below_the_valence_band_top_eV": {"300 K": [-0.11, -0.05, 0.02, 0.13], "600 K": [-0.3, -0.18, -0.06, 0.09], "900 K": [-0.52, -0.34, -0.16, 0.03]}, "conductivity_mass_in_electron_masses": {"300 K": [2.1, 2.1, 2.2, 2.4], "600 K": [2.6, 2.6, 2.7, 3.1], "900 K": [3.5, 3.5, 3.5, 3.9]}, "seebeck_mass_in_electron_masses": {"300 K": [2.4, 2.4, 2.5, 3.6], "600 K": [3.1, 3.1, 3.2, 3.5], "900 K": [3.4, 3.4, 3.4, 3.5]}, "highest_power_factor_over_relaxation_time_1e10_W_per_m_K2_s": {"300 K": 12, "600 K": 25, "900 K": 31}, "doping_at_that_power_factor_per_cm3": {"300 K": 1e+21, "600 K": 1e+21, "900 K": 1e+21}, "seebeck_coefficient_at_that_power_factor_microvolt_per_K": {"300 K": 100, "600 K": 164, "900 K": 209}, "gap_of_these_bands_eV": 4.94}, "ground_state": {"method": "r²SCAN", "program": "dft", "energy_above_hull_meV_per_atom": 7, "magnetic_order": "none"}, "notes_on_the_results": {"notes": ["The bands are r²SCAN's, corrected by a fit to HSE06's own levels at 50 k-points. Near the edges the fit misses a point that is left out of it by about 4 meV, on average.", "The bands have a gap of 4.94 eV, against a gap of 3.88 eV in r²SCAN with spin–orbit coupling. HSE06 places f bands only roughly, so these results would be unreliable if the narrow f bands of La lay near a band edge, which this calculation doesn't tell.", "Within 0.3 eV of their top, the valence bands have maxima at Γ (one valley), at a point near k = (0.31, 0.5, −0.31) (2 valleys, 0.10 eV lower) and at a point near k = (0.19, 0.14, −0.14) (2 valleys, 0.30 eV lower). Here k is in the reciprocal axes of the conventional cell. Valleys with a barrier of under 15 meV between them count as one.", "The highest power factor is sought among the dopings of 10¹⁷ to 10²¹ per cm³ that give the coefficient the carriers' own sign, and leave the Fermi level within 0.5 eV of the gap. At 300, 600 and 900 K it is still rising at one of those limits.", "The remaining notes are on the crystal's structure and ground state.", "The crystal lies 7 meV per atom above another structure of this formula, a measured one (COD 1525401) in space group C2/c."]}, "run_times": {"this_property": ["r²SCAN+SOC single point with band energies, 6 runs (12 atoms, 60 k-points): from 8 s (bands at 4 k-points) to 21 s (bands at 84 k-points) on 16 vCPUs (AMD EPYC), summing to 90 s.", "Gaussian-process model of a hybrid's correction to the bands, 3 runs: 1 to 2 s each on 4 vCPUs (AMD EPYC), summing to 5 s.", "HSE06+SOC single point with band energies, 2 runs (12 atoms, 24 k-points, light settings): 58 s (bands at 17 k-points) and 85 s (bands at 22 k-points) on 16 vCPUs (AMD EPYC).", "BoltzTraP2, band interpolation and Boltzmann transport (12 atoms, 13 bands, 225 irreducible k-points): 8 s on 4 vCPUs (AMD EPYC).", "BoltzTraP2, band interpolation and search for valleys (12 atoms, 13 bands, 225 irreducible k-points): 4 s on 4 vCPUs (AMD EPYC).", "Together these used 63 vCPU-minutes."]}}